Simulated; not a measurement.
{"formula": "VW2Si6", "space_group": "C222", "property": "plasma frequency and Fermi velocity", "method": {"name": "r²SCAN", "program": "The DFT code and BoltzTraP2 26.3.1", "known_error": "In our tests on 28 metals, its plasma frequencies missed the measured ones by 13% in the median and were mostly too high, most of all in the magnets Fe and FeSn, at 1.7 and 2.6 times the measured."}, "notes": ["BoltzTraP2 interpolated the bands from 285 irreducible k-points. The sums over the Fermi surface are at 300 K, without spin–orbit coupling. The plasma frequency is Drude's, unscreened. All electrons are taken to have one mean free path λ, which isn't calculated. Correlations that make electrons heavier are left out."], "values": {"plasma_frequency_eV": 2.78, "rms_fermi_velocity_1e5_m_per_s": 4.03, "resistivity_times_mean_free_path_1e-16_ohm_m2": 26.7, "lowest_plasma_frequency_eV": 1.93, "highest_plasma_frequency_eV": 3.95, "resistivity_times_mean_free_path_along_best_axis_1e-16_ohm_m2": 13.2, "resistivity_times_mean_free_path_along_worst_axis_1e-16_ohm_m2": 55.0}, "structure": {"cell": {"a": 4.58, "b": 7.963, "c": 6.454}, "sites": [["V", "2a", 0, 0, 0], ["W", "4k", 0.25, 0.25, 0.6659], ["Si", "4g", 0, 0.3397, 0], ["Si", "8l", 0.2475, 0.4199, 0.328]], "relaxed_in": "r²SCAN", "starting_structure": "a calculated one from the Alexandria database"}, "ground_state": {"method": "r²SCAN", "program": "dft", "energy_above_hull_meV_per_atom": 32, "magnetic_order": "none"}, "notes_on_the_results": {"notes": ["The plasma frequency is 3.95 eV along c, 1.95 along b and 1.93 along a, with a root mean square of 2.78. On their own k-mesh, these sums have 0.24 states per eV and atom at the Fermi level.", "The resistivity times λ is 13.2 × 10⁻¹⁶ Ω m² along c, 54.6 along b and 55.0 along a, with a harmonic mean of 26.7."]}, "run_times": {"this_property": ["r²SCAN single point with band energies (9 atoms, 400 k-points, bands at 117 k-points): 22 s on 4 vCPUs (AMD EPYC).", "r²SCAN single point with band energies, 2 runs (9 atoms, 400 k-points): 13 s (bands at 285 k-points) and 13 s (bands at 320 k-points) on 16 vCPUs (AMD EPYC).", "BoltzTraP2, band interpolation and Boltzmann transport, 2 runs (9 atoms, 3 bands): 2 s (117 irreducible k-points) and 3 s (285 irreducible k-points) on 4 vCPUs (AMD EPYC).", "Together these used 8.7 vCPU-minutes."]}}